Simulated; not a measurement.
{"material": "amorphous SiO₂/largely crystalline HfO₂ with an oxide layer of 50% La and 50% Sr", "family": "dipole layers between amorphous silica and largely crystalline hafnia", "design": {"dopant": "La", "codopant": "Sr", "share": 50}, "added_cations_1e14_per_cm2": {"La": 3.63, "Sr": 3.63}, "method": "Learned potentials made this structure. NEP89 quenched the two films, and PET-MAD relaxed them, and then, with every mass set to 25 u, melted the middle of the stack at 5000 K, held it at 3200 K for 4.5 ps, cooled it to 1400 K in 9 ps and then to 100 K, and relaxed it. r²SCAN at 500 eV (PAW, Γ point, dipole correction) then relaxed it for up to 12 steps, towards 0.12 eV/Å. Atoms tagged 0 stayed where the potentials put them, and those tagged 2 moved as one body. The undoped stacks' and crystalline oxides' values were calculated beforehand in the DFT code, with the same PAW files. A threshold shift is the vacuum step of a blank, which is the same stack with a layer of HfO₂, less this stack's.", "check_against_measurements": "This method missed its check: for six elements, differences between mean shifts were 0.32 V off, where 0.25 was allowed and predicting no change gives 0.44. That supports a large change's direction, and not its size. The other quantities are unchecked. Measured with Sr alone, in other stacks: the most negative of five caps of unknown dose (Kirsch et al., Applied Physics Letters, 2008), whose shifts were 0.25 to 0.6 V in size (Sivasubramani et al., VLSI Symposium 2007).", "limits": "There is no silicon channel, gate metal or fixed charge, and the layer was put at the interface by hand. The potentials have no explicit long-range electrostatics. PET-MAD's energies favour large dipoles more than r²SCAN's do, so it probably exaggerates differences between layers. The slab's free faces can set its gap. The melt's height is fixed by an assumed volume for each oxide, which the added thickness mostly repeats.", "note": "This is one small glass. Its step scatters from glass to glass by 0.6 to 1.2 V, depending on the layer, so only the mean of many is a prediction. A state's shares are as the DFT code divides it among the atoms, and another division would give other shares.", "zero_of_the_shifts": "The blank only adds HfO₂ to HfO₂, which should shift nothing, yet its vacuum step lies 0.26 ± 0.05 V from that of the stack with no layer, for an unknown cause. So the zero of these shifts is unsure by about that much, and those from the blank were mostly more negative than the measured ones.", "threshold_shift_of_all_cells_V": {"mean": -0.976, "standard_error": 0.083, "cells": 127, "mean_from_the_stack_with_no_layer": -0.716}, "r2SCAN": {"vacuum_step_hafnia_less_silica_eV": -1.317, "slab_gap_eV": 3.989, "highest_filled_state_shares": {"O": 0.93, "Si": 0.0, "Hf": 0.05, "La": 0.0, "Sr": 0.01}, "lowest_empty_state_shares": {"O": 0.4, "Si": 0.0, "Hf": 0.6, "La": 0.0, "Sr": 0.0}, "threshold_shift_V": 0.349, "largest_force_left_eV_per_angstrom": 0.039, "dopants": {"La": {"effective_coordination_number": 5.05, "oxygen_bond_angstrom": 2.392, "share_of_its_oxygens_on_Si": 0.33, "share_of_its_oxygens_on_Hf": 0.61}, "Sr": {"effective_coordination_number": 5.89, "oxygen_bond_angstrom": 2.553, "share_of_its_oxygens_on_Si": 0.3, "share_of_its_oxygens_on_Hf": 0.6}}, "Si_O_Si_bridges": 45, "oxygens_on_one_Si": 6, "O_O_bonds": 0}, "structure_from_the_learned_potentials": {"cell_angstrom": [10.5, 10.5, 29.0], "elements": "O O O Si O O Si O O Si Si Si O O Si Si O Si O Si O Si Si Si O O Si O Si O O O Si Si O O Si O O Si O O Si O O O O O O O O O O Si O Si Si O O Si O O O O O O O O Si O O O O Hf Hf O O O O O O O O Hf Hf O O Hf O O O Hf O O O O Hf Hf O O O O Hf O Hf O O O Hf O Hf Hf O O O O O Hf Hf Hf O O O Hf Hf O O Hf O Hf O O O Hf O Hf O O O O Hf O Hf O O La La O O O O La Sr La O O O Sr Sr O O Sr", "tags": "011011110011110001000010000011011101011110111101000011001110011110001010212112212221211212111111112222111222212212111221122122111222221121122211111111111111111111", "positions_angstrom": [[9.99, 1.163, 5.365], [7.352, 0.834, 11.083], [4.124, 0.171, 9.561], [6.334, 0.602, 7.154], [10.37, 8.195, 9.298], [7.229, 5.21, 12.299], [7.815, 3.754, 11.827], [2.617, 0.802, 17.913], [8.33, 4.993, 7.857], [7.31, 4.896, 9.121], [0.201, 1.581, 9.2], [4.381, 9.03, 9.687], [8.207, 9.048, 10.298], [0.48, 2.674, 10.368], [10.016, 8.405, 7.745], [2.273, 7.023, 6.975], [2.165, 5.665, 6.076], [7.601, 6.615, 11.491], [5.89, 4.426, 8.441], [10.462, 2.546, 6.154], [2.137, 4.033, 8.146], [7.879, 7.685, 5.931], [2.939, 4.487, 12.16], [8.198, 4.75, 6.24], [9.816, 9.944, 7.244], [5.176, 10.099, 6.602], [4.969, 8.501, 6.824], [7.59, 0.715, 6.136], [7.286, 0.914, 12.693], [7.112, 6.275, 9.968], [8.616, 7.689, 7.369], [6.083, 10.31, 13.018], [0.283, 4.069, 11.143], [9.659, 8.4, 10.738], [2.608, 6.528, 8.5], [7.688, 3.721, 10.202], [9.007, 10.452, 5.919], [3.135, 4.97, 10.594], [4.608, 8.211, 13.572], [7.956, 0.066, 9.814], [2.583, 0.435, 11.811], [3.49, 7.952, 6.38], [5.658, 8.782, 12.52], [9.173, 6.966, 11.417], [9.336, 0.821, 9.532], [3.352, 2.922, 12.233], [8.546, 9.016, 5.168], [9.428, 3.893, 12.058], [6.987, 0.029, 8.519], [0.841, 7.789, 7.024], [8.214, 6.169, 5.397], [1.482, 3.083, 5.793], [5.323, 8.736, 10.949], [2.654, 1.635, 12.969], [6.249, 7.796, 6.086], [5.566, 3.624, 7.042], [2.142, 5.198, 9.31], [6.915, 7.678, 12.533], [1.466, 0.578, 9.31], [2.477, 4.132, 6.561], [10.492, 2.224, 7.736], [7.146, 2.6, 12.755], [2.794, 8.82, 10.133], [10.487, 9.291, 11.731], [3.557, 5.342, 13.359], [5.664, 2.043, 7.354], [4.088, 3.887, 6.414], [4.992, 8.235, 8.413], [2.616, 10.469, 10.257], [6.736, 4.058, 5.993], [0.627, 5.186, 9.991], [9.41, 3.754, 5.81], [3.559, 0.458, 21.819], [8.836, 0.328, 19.632], [2.147, 5.714, 22.304], [5.567, 4.555, 16.39], [4.914, 10.198, 18.133], [8.768, 2.216, 23.783], [8.77, 9.212, 23.784], [1.405, 2.62, 16.214], [1.032, 0.465, 22.018], [6.283, 3.966, 22.019], [0.71, 9.216, 23.83], [6.116, 5.973, 17.923], [10.064, 0.464, 23.411], [6.433, 1.751, 15.784], [4.845, 2.273, 19.384], [2.148, 9.214, 22.304], [7.616, 4.365, 18.01], [8.769, 5.716, 23.786], [10.424, 0.9, 18.583], [1.232, 2.304, 18.141], [2.593, 3.986, 18.107], [9.831, 9.732, 15.943], [7.561, 5.739, 20.226], [0.47, 7.499, 14.195], [3.568, 7.336, 19.664], [8.724, 4.113, 19.673], [8.811, 7.459, 21.826], [3.518, 9.212, 23.777], [8.812, 0.46, 21.827], [0.709, 2.216, 23.831], [8.164, 0.428, 15.872], [7.824, 7.328, 17.933], [1.148, 5.508, 18.331], [6.284, 0.467, 22.018], [3.558, 3.962, 21.82], [1.03, 3.964, 22.016], [4.811, 7.464, 23.405], [0.594, 5.678, 16.421], [7.399, 9.216, 22.311], [2.146, 2.216, 22.303], [2.744, 9.211, 20.027], [5.957, 2.215, 23.832], [4.727, 5.41, 19.226], [8.061, 2.234, 20.117], [2.3, 2.189, 20.141], [4.811, 0.464, 23.404], [10.064, 3.964, 23.41], [7.363, 3.503, 16.205], [5.41, 7.732, 19.109], [1.033, 7.464, 22.017], [6.284, 7.466, 22.02], [3.717, 3.814, 19.776], [4.811, 3.964, 23.404], [5.958, 5.714, 23.832], [10.001, 9.01, 19.418], [6.477, 9.031, 17.878], [2.311, 7.209, 18.043], [7.398, 2.216, 22.31], [3.516, 2.213, 23.774], [3.518, 5.716, 23.775], [0.711, 5.714, 23.83], [10.063, 7.464, 23.409], [10.478, 3.736, 18.791], [8.741, 7.51, 19.739], [3.56, 7.46, 21.819], [7.811, 0.155, 17.938], [8.182, 4.859, 15.037], [8.808, 3.963, 21.827], [7.398, 5.715, 22.312], [5.958, 9.217, 23.832], [3.775, 0.564, 19.535], [10.052, 6.064, 19.396], [2.341, 5.671, 20.205], [0.014, 3.518, 14.742], [0.53, 9.842, 13.86], [1.288, 4.448, 12.379], [7.497, 9.229, 20.129], [9.043, 2.327, 16.081], [6.928, 9.341, 15.908], [2.297, 6.899, 15.088], [9.081, 7.134, 15.644], [1.129, 9.425, 17.681], [2.237, 9.083, 15.613], [8.466, 0.538, 13.73], [3.533, 1.232, 14.238], [3.991, 2.595, 16.23], [5.738, 6.032, 14.334], [1.099, 1.815, 13.426], [5.492, 7.271, 16.565], [4.573, 9.892, 15.324]]}, "structure_after_r2SCAN": {"cell_angstrom": [10.5, 10.5, 29.0], "elements": "O O O Si O O Si O O Si Si Si O O Si Si O Si O Si O Si Si Si O O Si O Si O O O Si Si O O Si O O Si O O Si O O O O O O O O O O Si O Si Si O O Si O O O O O O O O Si O O O O Hf Hf O O O O O O O O Hf Hf O O Hf O O O Hf O O O O Hf Hf O O O O Hf O Hf O O O Hf O Hf Hf O O O O O Hf Hf Hf O O O Hf Hf O O Hf O Hf O O O Hf O Hf O O O O Hf O Hf O O La La O O O O La Sr La O O O Sr Sr O O Sr", "tags": "011011110011110001000010000011011101011110111101000011001110011110001010212112212221211212111111112222111222212212111221122122111222221121122211111111111111111111", "positions_angstrom": [[9.99, 1.163, 5.365], [7.266, 0.879, 11.014], [4.11, 0.154, 9.493], [6.334, 0.602, 7.154], [10.37, 8.172, 9.282], [7.274, 5.238, 12.258], [7.872, 3.781, 11.813], [2.834, 0.737, 17.638], [8.33, 4.993, 7.857], [7.31, 4.896, 9.121], [0.204, 1.583, 9.195], [4.38, 9.028, 9.674], [8.228, 9.086, 10.31], [0.531, 2.675, 10.35], [10.016, 8.405, 7.745], [2.273, 7.023, 6.975], [2.165, 5.665, 6.076], [7.628, 6.642, 11.449], [5.89, 4.426, 8.441], [10.462, 2.546, 6.154], [2.137, 4.033, 8.146], [7.879, 7.685, 5.931], [3.033, 4.464, 12.065], [8.198, 4.75, 6.24], [9.816, 9.944, 7.244], [5.176, 10.099, 6.602], [4.969, 8.501, 6.824], [7.59, 0.715, 6.136], [7.295, 0.931, 12.624], [7.123, 6.295, 9.938], [8.616, 7.689, 7.369], [6.104, 10.321, 12.978], [0.341, 4.071, 11.119], [9.682, 8.425, 10.718], [2.608, 6.528, 8.5], [7.725, 3.734, 10.192], [9.007, 10.452, 5.919], [3.196, 5.016, 10.533], [4.638, 8.204, 13.542], [7.951, 0.092, 9.806], [2.623, 0.402, 11.738], [3.49, 7.952, 6.38], [5.682, 8.796, 12.493], [9.199, 6.996, 11.402], [9.327, 0.86, 9.547], [3.428, 2.901, 12.021], [8.546, 9.016, 5.168], [9.488, 3.923, 12.029], [6.987, 0.029, 8.519], [0.841, 7.789, 7.024], [8.214, 6.169, 5.397], [1.482, 3.083, 5.793], [5.326, 8.751, 10.931], [2.743, 1.652, 12.823], [6.249, 7.796, 6.086], [5.566, 3.624, 7.042], [2.152, 5.204, 9.293], [6.943, 7.699, 12.492], [1.45, 0.555, 9.255], [2.477, 4.132, 6.561], [10.492, 2.224, 7.736], [7.198, 2.622, 12.728], [2.795, 8.8, 10.102], [10.561, 9.346, 11.625], [3.696, 5.255, 13.282], [5.664, 2.043, 7.354], [4.088, 3.887, 6.414], [4.992, 8.235, 8.413], [2.606, 10.446, 10.187], [6.736, 4.058, 5.993], [0.645, 5.197, 9.975], [9.41, 3.754, 5.81], [3.778, 0.382, 21.542], [9.019, 0.264, 19.363], [2.365, 5.639, 22.026], [5.737, 4.516, 16.242], [5.094, 10.058, 17.917], [8.986, 2.14, 23.506], [8.988, 9.136, 23.507], [1.565, 2.586, 16.002], [1.25, 0.39, 21.741], [6.501, 3.891, 21.742], [0.928, 9.14, 23.553], [6.387, 5.876, 17.797], [10.282, 0.389, 23.133], [6.54, 1.685, 15.562], [5.039, 2.197, 19.104], [2.366, 9.139, 22.027], [7.84, 4.259, 17.768], [8.987, 5.641, 23.508], [10.596, 0.848, 18.312], [1.429, 2.229, 17.909], [2.799, 3.932, 17.839], [9.964, 9.693, 15.757], [7.762, 5.672, 19.929], [0.588, 7.55, 13.952], [3.783, 7.261, 19.393], [8.953, 4.04, 19.407], [9.029, 7.384, 21.549], [3.736, 9.137, 23.5], [9.03, 0.385, 21.55], [0.928, 2.14, 23.554], [8.292, 0.373, 15.674], [8.09, 7.268, 17.691], [1.364, 5.447, 18.05], [6.502, 0.392, 21.741], [3.776, 3.886, 21.543], [1.248, 3.889, 21.738], [5.029, 7.389, 23.128], [0.772, 5.632, 16.147], [7.618, 9.14, 22.034], [2.364, 2.14, 22.026], [2.938, 9.138, 19.76], [6.176, 2.14, 23.555], [4.94, 5.334, 19.035], [8.269, 2.169, 19.858], [2.498, 2.124, 19.873], [5.029, 0.388, 23.127], [10.282, 3.889, 23.132], [7.492, 3.435, 15.967], [5.654, 7.633, 18.94], [1.251, 7.388, 21.74], [6.503, 7.391, 21.743], [3.917, 3.737, 19.508], [5.029, 3.889, 23.127], [6.176, 5.639, 23.555], [10.218, 8.972, 19.198], [6.67, 8.906, 17.645], [2.539, 7.14, 17.756], [7.616, 2.14, 22.033], [3.734, 2.137, 23.497], [3.736, 5.64, 23.498], [0.929, 5.638, 23.553], [10.282, 7.388, 23.132], [10.69, 3.683, 18.511], [9.0, 7.447, 19.484], [3.778, 7.385, 21.542], [7.953, 0.087, 17.708], [8.312, 4.826, 14.846], [9.027, 3.888, 21.55], [7.617, 5.64, 22.035], [6.176, 9.142, 23.554], [3.978, 0.487, 19.264], [10.294, 5.992, 19.162], [2.544, 5.603, 19.926], [0.141, 3.594, 14.618], [0.671, 9.922, 13.721], [1.384, 4.462, 12.325], [7.715, 9.144, 19.874], [9.162, 2.278, 15.848], [7.076, 9.274, 15.663], [2.431, 6.951, 14.785], [9.191, 7.168, 15.364], [1.324, 9.362, 17.465], [2.366, 9.13, 15.381], [8.545, 0.503, 13.541], [3.652, 1.272, 14.069], [4.111, 2.691, 15.968], [5.851, 6.042, 14.27], [1.202, 1.879, 13.272], [5.768, 7.202, 16.453], [4.687, 9.989, 15.25]]}, "run_times": ["melt and quench of 2 cells with the learned potential PET-MAD, 64 runs (162 atoms): 2,197 to 5,242 s each on 4 vCPUs (AMD EPYC, Intel Xeon).", "r²SCAN relaxation, 128 runs (162 atoms): 117 to 1,333 s each on 16 vCPUs (AMD EPYC, Intel Xeon).", "HSE06 single point, 4 runs (162 atoms): 443 to 691 s each on 16 vCPUs (AMD EPYC)."]}